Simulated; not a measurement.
{"guest": "Ru", "face": "C54-TiSi₂(111)", "about": "Ru in place of Ti, from the face inwards. That bears on whether it gathers at the face of a growing film of TiSi2, or is buried in it. The face was cut from the crystal with a = 4.81, b = 8.27, c = 8.54 Å, with Si outermost.", "method": "Plane-wave PAW DFT in VASP 6.6.1, with its usual datasets at 450 eV. rev-vdW-DF2 made the structures, from the proposals of the learned potential PET-MAD. RPBE, BEEF-vdW and r²SCAN+rVV10 are single points on those, with all lengths scaled to each one's own lattice. The face is an ideal one, in a small cell with no other defect, and energies are electronic unless they say otherwise. The slab is Ti18Si36, 10.6 Å thick with its lowest 15 atoms held, in a cell of 0.68 nm² by 24.4 Å. Its k-mesh is 3×2 shifted for structures and 5×4 shifted for energies, which are extrapolated from a Gaussian smearing of 0.2 eV, and have a dipole correction. The slab's runs have no spin, and each state was tested for a magnet from one start in rev-vdW-DF2. As the clean slab relaxed, an atom moved by 1.07 Å from the ideal cut. Against rev-vdW-DF2's, lengths are +0.7% in RPBE, -0.1% in BEEF-vdW, -0.4% in r²SCAN+rVV10. The guest is counted from solid Ru, and the atom that it replaces from solid Ti, which needn't be in equilibrium with this compound.", "search": "One Ti atom was replaced in each of 3 of its planes. At each site, PET-MAD relaxed 32 starts up to 1.5 Å off the site, and DFT the lowest one or two that stayed within 2.4 Å of it and left the other atoms on theirs. Any structure in which whole planes of the film had slid was set aside, even if lower, since these values are for the unfaulted film. The guest may be lower between the atoms, on top of the face, or where a neighbour has filled the site, none of which is sought here, and nor is any barrier.", "known_errors": ["Our check against measurements, mostly quoted ones, had only lone atoms in pure metals, with no halogen and only two on a lattice site. It added the interstitials' zero-point energies. For the deepest H's energy against the enthalpy of solution in the bulk, in 14 cases (H), rev-vdW-DF2 was off by a mean 0.11 eV (24% of their mean size), and by 21% in the changes between them, which met our mark. The first figure is 42% in RPBE, 52% in BEEF-vdW and 23% in r²SCAN+rVV10. For the face's state against the deepest, beside the enthalpy of segregation, in 15 cases (C, S, Si and H), rev-vdW-DF2 was off by a mean 0.29 eV (23% of their mean size), and by 56% in the changes between them, which missed our mark. The first figure is 25% in RPBE, 25% in BEEF-vdW and 30% in r²SCAN+rVV10. Those on a lattice site were off by 0.70 eV (50%) and 0.75 eV (79%), against measurements that we had marked beforehand as weak.", "In random samples, the differences between a case's states and tops moved by a mean 0.01 eV (1% of their mean size) and at most 0.10 eV, in 174 cases, with two more k-points each way in rev-vdW-DF2. Lone atoms' formation energies then moved by a mean 0.01 eV (1% of their mean size) and at most 0.14 eV, in 171 cases. The Bader charges' grid wasn't tested.", "Our DFT code, a second code with its own datasets, differed on the energies between states and tops by a mean 0.02 eV (1% of their mean size) and at most 0.14 eV, in 122 cases, and in r²SCAN+rVV10 by a mean 0.02 eV (1% of their mean size) and at most 0.15 eV, in 122 cases. It didn't repeat the formation energies.", "On lattice sites, a larger slab moved those differences in rev-vdW-DF2 by a mean 0.11 eV (13% of their mean size) and at most 0.53 eV, in 18 cases, and the formation energies by a mean 0.09 eV (5% of their mean size) and at most 0.59 eV, in 20 cases.", "Between the atoms, a larger slab moved those differences in rev-vdW-DF2 by a mean 0.08 eV (4% of their mean size) and at most 0.37 eV, in 9 cases, and the formation energies by a mean 0.05 eV (4% of their mean size) and at most 0.20 eV, in 9 cases.", "With three times the starts, on the same potential, 1 of 119 states and 1 of 15 tops were new or over 0.05 eV lower."], "sites": [{"site_under_the_outermost_atoms_Å": 1.0, "the_guest_lies": "in the site", "formation_energy_eV": {"rev-vdW-DF2": -0.03, "RPBE": -0.18, "BEEF-vdW": -0.16, "r²SCAN+rVV10": -0.12, "range": "0.15 eV, 122% of their mean size", "signs": "too near zero to tell"}, "energy_over_that_at_4.7_Å_eV": {"rev-vdW-DF2": -0.77, "RPBE": -0.78, "BEEF-vdW": -0.75, "r²SCAN+rVV10": -0.83, "range": "0.08 eV, 10% of their mean size", "signs": "agree"}, "in_rev-vdW-DF2": {"move_off_the_site_Å": 0.26, "height_over_the_clean_face's_outermost_atoms_Å": -1.22, "nearest_neighbours_Å": {"Si": [2.39, 2.43, 2.49, 2.54, 2.55, 2.63, 2.65, 2.78]}, "bader_charge_e": -0.88, "largest_move_of_a_film_atom_Å": 0.19, "it_and_its_neighbours_Å": "Ru 0.00 0.00 -1.22; Si -0.89 -0.98 -3.22; Si -1.56 -1.76 -0.61; Si -1.50 1.64 -0.09; Si 2.23 1.07 -0.63; Si 0.76 0.98 -3.46; Si 1.98 -1.21 0.03; Si 2.18 -1.01 -2.35; Si -1.54 1.99 -2.42"}}, {"site_under_the_outermost_atoms_Å": 1.8, "the_guest_lies": "in the site", "formation_energy_eV": {"rev-vdW-DF2": 0.78, "RPBE": 0.68, "BEEF-vdW": 0.67, "r²SCAN+rVV10": 0.83, "range": "0.16 eV, 22% of their mean size", "signs": "agree"}, "energy_over_that_at_4.7_Å_eV": {"rev-vdW-DF2": 0.05, "RPBE": 0.08, "BEEF-vdW": 0.08, "r²SCAN+rVV10": 0.12, "range": "0.07 eV, of values near zero", "signs": "agree"}, "in_rev-vdW-DF2": {"move_off_the_site_Å": 0.37, "height_over_the_clean_face's_outermost_atoms_Å": -2.13, "nearest_neighbours_Å": {"Si": [2.43, 2.49, 2.52, 2.58, 2.64, 2.65, 2.68, 2.72], "Ti": [3.06]}, "bader_charge_e": -0.74, "largest_move_of_a_film_atom_Å": 0.24, "it_and_its_neighbours_Å": "Ru 0.00 0.00 -2.13; Si -0.03 -2.05 -3.42; Si -2.30 -0.95 -2.30; Si 1.53 1.99 -2.32; Si 0.75 0.89 -4.43; Si 1.41 -1.62 -0.59; Si 2.25 -0.98 -3.12; Si -1.50 1.98 -3.13; Si -2.05 1.01 -0.64; Ti -1.61 -0.05 -4.72"}}, {"site_under_the_outermost_atoms_Å": 4.7, "the_guest_lies": "in the site", "formation_energy_eV": {"rev-vdW-DF2": 0.73, "RPBE": 0.6, "BEEF-vdW": 0.59, "r²SCAN+rVV10": 0.71, "range": "0.14 eV, 21% of their mean size", "signs": "agree"}, "in_rev-vdW-DF2": {"move_off_the_site_Å": 0.06, "height_over_the_clean_face's_outermost_atoms_Å": -4.74, "nearest_neighbours_Å": {"Si": [2.52, 2.52, 2.56, 2.56, 2.64, 2.74, 2.76, 2.79, 2.79, 2.88]}, "bader_charge_e": -0.68, "largest_move_of_a_film_atom_Å": 0.13, "it_and_its_neighbours_Å": "Ru 0.00 0.00 -4.74; Si -0.79 -0.98 -6.92; Si 2.33 0.90 -4.41; Si 0.07 2.04 -3.20; Si -1.50 -2.04 -4.37; Si -0.67 -0.90 -2.36; Si -1.49 1.95 -5.98; Si -2.22 1.01 -3.44; Si 0.84 0.95 -7.22; Si 2.26 -1.05 -5.99; Si 1.59 -2.00 -3.41"}}], "run_times": ["rev-vdW-DF2 single points on a crystal at several volumes in VASP, 3 runs (2 to 6 atoms): 370 to 784 s each on 16 vCPUs (AMD EPYC).", "RPBE single points on a crystal at several volumes in VASP, 3 runs (2 to 6 atoms): 45 to 281 s each on 16 vCPUs (AMD EPYC).", "BEEF-vdW single points on a crystal at several volumes in VASP, 3 runs (2 to 6 atoms): 384 to 917 s each on 16 vCPUs (AMD EPYC).", "r²SCAN+rVV10 single points on a crystal at several volumes in VASP, 3 runs (2 to 6 atoms): 132 to 1,004 s each on 16 vCPUs (AMD EPYC).", "a search with the learned potential PET-MAD, 4 runs (54 atoms): 52 to 62 s each on 16 vCPUs (AMD EPYC).", "rev-vdW-DF2 relaxation of a slab in VASP, with the learned potential PET-MAD choosing the steps, 5 runs (54 atoms): 446 to 732 s each on 16 vCPUs (AMD EPYC, Intel Xeon).", "rev-vdW-DF2 single point on a slab in VASP, with Bader's charges by critic2, 4 runs (54 atoms): 473 to 631 s each on 16 vCPUs (AMD EPYC, Intel Xeon).", "RPBE, BEEF-vdW and r²SCAN+rVV10 single points on a slab in VASP, 4 runs (54 atoms): 1,650 to 3,348 s each on 16 vCPUs (AMD EPYC, Intel Xeon).", "rev-vdW-DF2 test for spin in VASP, 4 runs (54 atoms): 637 to 1,204 s each on 16 vCPUs (AMD EPYC, Intel Xeon)."]}